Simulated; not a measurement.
{"formula": "K3Na3CoBr8", "space_group": "R-3m", "property": "Bader charges", "method": {"name": "r²SCAN+U+rVV10 (U = 2.3 eV on Co), with Bader's analysis of the density", "program": "our DFT code", "known_error": "In our tests on over 100 crystals, our DFT code's and VASP's mean charges of an element differed by 0.01 e in the median, and by about 0.3 e at most, in perchlorates, where our DFT code's match a calculation with all the electrons."}, "notes": ["Sites are numbered by element in the order of the structure's list, and are given only where an element's atoms differ by 0.05 e or more.", "A Bader charge is not an oxidation state: in a salt it's usually smaller, and in an alloy it also counts how the atoms share the space.", "Our own script averages the atoms' charges, and gives any maximum of the density on a bond between two like atoms of a non-metal or metalloid to those atoms.", "The remaining notes are on the crystal's structure and ground state.", "In our tests on five chlorides and bromides, the gap in r²SCAN with a U was up to 1.5 eV too narrow.", "r²SCAN+U+rVV10 can choose the wrong magnetic order, or give one to a crystal that really has none."], "caution": "The crystal's structure or ground state is in some doubt; see the notes after the results.", "structure": {"cell": {"a": 8.48, "c": 22.218}, "sites": [["K", "9d", 0.5, 0, 0.5], ["Na", "9e", 0.5, 0, 0], ["Co", "3a", 0, 0, 0], ["Br", "6c", 0, 0, 0.2595], ["Br", "18h", 0.1503, 0.8497, 0.0668]], "relaxed_in": "r²SCAN+U+rVV10 (U = 2.3 eV on Co)", "starting_structure": "a calculated one from the Alexandria database"}, "values": {"mean_charges_e": {"K": 0.83, "Na": 0.88, "Co": 1.17, "Br": -0.79}, "charges_of_unlike_sites_e": {"Br1": -0.85, "Br2": -0.77}, "mean_basin_volumes_Å3": {"K": 21.4, "Na": 9.7, "Co": 12.2, "Br": 41.3}}, "ground_state": {"method": "r²SCAN+U+rVV10", "program": "our DFT code", "energy_above_hull_meV_per_atom": 34, "magnetic_order": "antiferromagnetic", "kind_of_order_is_decided_in_this_method": false}, "notes_on_the_results": {"notes": ["The basins leave out 6% of the cell, where the density is under 0.001 electrons per bohr³.", "The remaining notes are on the crystal's structure and ground state.", "The magnetic order is undecided, since the lowest states are too close to rank with confidence. The spins lie 8.5 Å or more apart and hardly couple, so they would be paramagnetic at all but the lowest temperatures."]}, "run_times": {"this_property": ["Our DFT code, r²SCAN+U+rVV10 single point with Bader charges (30 atoms, 54 k-points, spin-polarised): 2.6 min on 16 vCPUs (Intel Xeon)."]}}